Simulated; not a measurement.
{"formula": "YPdZnSi2", "space_group": "I-4m2", "property": "Bader charges", "method": {"name": "r²SCAN, with Bader's analysis of the density", "program": "our DFT code", "known_error": "In our tests on over 100 crystals, our DFT code's and VASP's mean charges of an element differed by 0.01 e in the median, and by about 0.3 e at most, in perchlorates, where our DFT code's match a calculation with all the electrons."}, "notes": ["A Bader charge is not an oxidation state: in a salt it's usually smaller, and in an alloy it also counts how the atoms share the space.", "Our own script averages the atoms' charges, and gives any maximum of the density on a bond between two like atoms of a non-metal or metalloid to those atoms.", "Electrons between the atoms, as in an electride, count as an atom's unless the density has a maximum there."], "structure": {"cell": {"a": 4.028, "c": 10.365}, "sites": [["Y", "2a", 0, 0, 0], ["Pd", "2c", 0, 0.5, 0.25], ["Zn", "2d", 0, 0.5, 0.75], ["Si", "4e", 0, 0, 0.3879]], "relaxed_in": "r²SCAN", "starting_structure": "a calculated one from the Alexandria database"}, "values": {"mean_charges_e": {"Y": 1.7, "Pd": -0.93, "Zn": 0.16, "Si": -0.47}, "mean_basin_volumes_Å3": {"Y": 15.3, "Pd": 19.7, "Zn": 13.5, "Si": 17.8}}, "ground_state": {"method": "r²SCAN", "program": "our DFT code", "energy_above_hull_meV_per_atom": 0, "magnetic_order": "none"}, "run_times": {"this_property": ["Our DFT code, r²SCAN single point with Bader charges (5 atoms, 1,125 k-points): 14 s on 4 vCPUs (AMD EPYC)."]}}